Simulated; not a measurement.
{"formula": "K3PbPu3Se8", "space_group": "R-3m", "property": "relaxed structure and formation energy", "method": {"name": "r²SCAN+rVV10", "program": "dft", "known_error": "On compounds of Pa to Cm in our tests, with or without rVV10, it missed over 50 measured formation enthalpies by 0.07 to 0.08 eV per atom and 147 volumes by 2.2% on average."}, "notes": ["A learned potential took the relaxation's first steps, and DFT finished it. No distortion of lower symmetry was looked for, except any that an order of spins or orbitals brings, so the crystal may be unstable against one.", "The values with spin–orbit coupling rest on a further run, with no atom moved and the spins started along c. All the others leave it out. With Pa to Cm we haven't tested the coupling's effect on the formation energy against measurement, and it can differ much between functionals and between programs.", "The hull is built from a list of measured and predicted phases of these elements, in the same method. Most of those were relaxed by a learned potential and then loosely by DFT, which in a few left the potential's cell as it was.", "In our tests the cohesive energies of Th to Cm missed by up to 1 eV per atom.", "Without spin–orbit coupling, which lowers free atoms of Tl, Pb, Bi and Po, the cohesive energy is too high.", "The density takes Pu's mass number as 244.", "A label such as Se1 counts that element's sites, in the structure's order.", "The formation energy is relative to bcc K, fcc Pb, distorted δ-Pu (not its usual form, antiferromagnetic in r²SCAN+rVV10, unlike the real metal) and trigonal Se.", "Our list of phases has no other structure of this formula, so none was compared.", "A partly filled 5f shell has several states in r²SCAN, and a calculation can end in one that is up to 0.1 eV per atom above the lowest, with another gap and another ranking of the magnetic orders.", "The moments on plutonium are the spins alone, without the orbital moment, which opposes the spin and is usually as large or larger. The real moments on plutonium, and their order, may be quite different, or they may vanish. With five 5f electrons plutonium's real moment is about 1 μB at most, and with six it is zero, so a larger spin here doesn't mean a larger real moment.", "Plutonium has no stable isotope, so this crystal is radioactive.", "r²SCAN+rVV10 can give a metal moments that are too large, or that the real one lacks, and can choose the wrong order."], "caution": "Some of these results are doubtful; see the notes after them.", "structure": {"cell": {"a": 8.501, "c": 22.371}, "sites": [["K", "9d", 0.5, 0, 0.5], ["Pb", "3a", 0, 0, 0], ["Pu", "9e", 0.5, 0, 0], ["Se", "6c", 0, 0, 0.2641], ["Se", "18h", 0.1558, 0.8442, 0.5968]], "relaxed_in": "r²SCAN+rVV10", "before_relaxation": {"source": "a calculated one from the Alexandria database", "space_group": "R-3m", "cell": {"a": 8.531, "c": 22.866}, "sites": [["K", "9d", 0.5, 0, 0.5], ["Pb", "3a", 0, 0, 0], ["Pu", "9e", 0.5, 0, 0], ["Se", "6c", 0, 0, 0.2653], ["Se", "18h", 0.1553, 0.8447, 0.5987]]}}, "values": {"formation_energy_eV_per_atom": -1.529, "energy_above_hull_meV_per_atom": 36, "cohesive_energy_eV_per_atom": 4.1, "band_gap_eV": 0.0, "states_at_fermi_level_per_eV_per_atom": 0.59, "unenhanced_sommerfeld_coefficient_mJ_per_K2_per_mol_of_atoms": 1.38, "density_g_per_cm3": 6.01, "volume_Å3_per_atom": 31.11, "magnetic_order": "ferromagnetic", "kind_of_order_is_decided_in_this_method": false, "net_moment_μB_per_formula_unit": 13.0, "formation_energy_with_spin_orbit_eV_per_atom": -1.521, "band_gap_with_spin_orbit_eV": 0.0, "states_at_fermi_level_with_spin_orbit_per_eV_per_atom": 0.86, "dimensions_of_bonding": 3, "is_polar": false, "nearest_neighbours_Å": {"Pu–Se": 2.85, "Pb–Se": 3.05, "K–Se": 3.28}, "neighbours": {"K": "6 Se (2 at 3.28 and 4 at 3.34 Å) [KSe₆ octahedron, angles 80 to 100°]", "Pb": "6 Se at 3.05 Å [PbSe₆ octahedron, angles 84 to 96°]", "Pu": "6 Se (4 at 2.85 and 2 at 2.90 Å) [PuSe₆ octahedron, angles 85 to 95°]", "Se1": "3 Pu at 2.90 Å and 3 K at 3.28 Å", "Se2": "2 Pu at 2.85 Å, 1 Pb at 3.05 Å and 2 K at 3.34 Å"}, "lowest_mixture_of_other_formulas": [{"formula": "KPuSe2", "space_group": "R-3m", "share_of_atoms": 0.533, "formation_energy_eV_per_atom": -1.837, "structure_is_from": "Alexandria"}, {"formula": "KPu2Se6", "space_group": "Immm", "share_of_atoms": 0.2, "formation_energy_eV_per_atom": -1.406, "structure_is_by_analogy": true}, {"formula": "PbSe", "space_group": "Fm-3m", "share_of_atoms": 0.133, "formation_energy_eV_per_atom": -0.669, "structure_is_from": "the Materials Project"}, {"formula": "K2PuSe3", "space_group": "C2/m", "share_of_atoms": 0.133, "formation_energy_eV_per_atom": -1.61, "structure_is_from": "Alexandria"}], "energy_above_that_mixture_meV_per_atom": 36}, "notes_on_the_results": {"notes": ["The states at the Fermi level are averaged over about 0.1 eV. Its bands overlap so little that this average may be what gives it most of them, so they and the Sommerfeld coefficient are only rough.", "Through its 6 Se, Pb shares edges with 6 Pu. Through its 6 Se, Pu shares edges with 2 Pb and 4 Pu. That count leaves out K.", "The magnetic order is undecided, since an order that lay near or below parallel spins in rougher runs has no final run on this structure.", "Any gap is under 0.05 eV, as the valence and conduction bands touch or nearly do. They are at most 0.01 eV apart. r²SCAN puts the filled 5f levels of plutonium too high and the empty ones too low, which can close a gap, and then makes its magnetic order unreliable.", "Spin–orbit coupling's change in the states at the Fermi level is so large that it may come from a sharp peak in the density of states, and is then unreliable."]}, "run_times": {"relaxation_and_ground_state": ["The learned potential PET-OMat, first guess at the structure, which DFT may not use (15 atoms): 11 s on 4 vCPUs (AMD EPYC).", "r²SCAN+rVV10 single point (15 atoms, 25 k-points, spin-polarised): 2.9 min on 4 vCPUs (Intel Xeon).", "r²SCAN+rVV10 single point, 7 runs (spin-polarised): from 47 s (15 atoms, 6×6×6 k-mesh) to 6.8 min (15 atoms, 108 k-points, light settings) on 16 vCPUs, summing to 18 min.", "r²SCAN+rVV10 single point (15 atoms, 192 k-points, spin-polarised): 9.9 min on 32 vCPUs (Intel Xeon).", "r²SCAN+rVV10 relaxation, 3 runs (spin-polarised): from 2.1 min (15 atoms, 108 k-points, 6 steps) to 71 min (30 atoms, 48 k-points, 5 steps) on 16 vCPUs, summing to 84 min.", "r²SCAN+rVV10 relaxation, 2 runs (15 atoms, spin-polarised): 24 min (100 k-points, 6 steps) and 40 min (192 k-points, 5 steps) on 32 vCPUs (Intel Xeon).", "r²SCAN+rVV10 relaxation, with its SCF unconverged, 2 runs (15 atoms, spin-polarised): 6.8 min (100 k-points) and 8.8 min (192 k-points) on 16 vCPUs (Intel Xeon).", "r²SCAN+rVV10 single point with band energies, with its SCF unconverged, 2 runs (15 atoms, 192 k-points, spin-polarised): 7.2 min (bands at 152 k-points) and 9.7 min (bands at 35 k-points) on 16 vCPUs (Intel Xeon).", "r²SCAN+rVV10 single point with band energies, 2 runs (15 atoms, 192 k-points, spin-polarised): 16 min (bands at 35 k-points) and 23 min (bands at 152 k-points) on 32 vCPUs (Intel Xeon).", "r²SCAN+rVV10 single point with density of states (15 atoms, 48 k-points, 384-point k-mesh for the density of states, spin-polarised): 5.5 min on 16 vCPUs (AMD EPYC).", "r²SCAN+rVV10+SOC single point with density of states (15 atoms, 48 k-points, 384-point k-mesh for the density of states): 26 min on 16 vCPUs (Intel Xeon).", "Together these used 105 vCPU-hours."]}}